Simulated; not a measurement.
{"formula": "Sc2Co3Ge5", "space_group": "Cmc2_1", "property": "plasma frequency and Fermi velocity", "method": {"name": "r²SCAN", "program": "The DFT code and BoltzTraP2 26.3.1", "known_error": "In our tests on 28 metals, its plasma frequencies missed the measured ones by 13% in the median and were mostly too high, most of all in the magnets Fe and FeSn, at 1.7 and 2.6 times the measured."}, "notes": ["BoltzTraP2 interpolated the bands from 864 irreducible k-points. The sums over the Fermi surface are at 300 K, without spin–orbit coupling. The plasma frequency is Drude's, unscreened. All electrons are taken to have one mean free path λ, which isn't calculated. Correlations that make electrons heavier are left out.", "The remaining notes are on the crystal's structure and ground state.", "r²SCAN puts the magnetic metals Cr, Fe and Co too low in energy beside many of their compounds, so one that has been made can seem unstable, most of all where that element is among its competing phases."], "caution": "The crystal's structure or ground state is in some doubt; see the notes after the results.", "values": {"plasma_frequency_eV": 3.12, "rms_fermi_velocity_1e5_m_per_s": 3.47, "resistivity_times_mean_free_path_1e-16_ohm_m2": 18.8, "lowest_plasma_frequency_eV": 1.35, "highest_plasma_frequency_eV": 4.67, "resistivity_times_mean_free_path_along_best_axis_1e-16_ohm_m2": 8.65, "resistivity_times_mean_free_path_along_worst_axis_1e-16_ohm_m2": 87.9}, "structure": {"cell": {"a": 3.915, "b": 23.398, "c": 6.439}, "sites": [["Sc", "4a", 0, 0.0234, 0], ["Sc", "4a", 0, 0.3264, 0.0153], ["Co", "4a", 0, 0.1062, 0.265], ["Co", "4a", 0, 0.2797, 0.5021], ["Co", "4a", 0, 0.4476, 0.2192], ["Ge", "4a", 0, 0.0957, 0.6308], ["Ge", "4a", 0, 0.2053, 0.2181], ["Ge", "4a", 0, 0.212, 0.7902], ["Ge", "4a", 0, 0.3826, 0.5158], ["Ge", "4a", 0, 0.4536, 0.8354]], "relaxed_in": "r²SCAN", "starting_structure": "a calculated one from the Alexandria database"}, "ground_state": {"method": "r²SCAN", "program": "dft", "energy_above_hull_meV_per_atom": 22, "magnetic_order": "none"}, "notes_on_the_results": {"notes": ["The plasma frequency is 4.67 eV along a, 2.35 along c and 1.35 along b, with a root mean square of 3.12. On their own k-mesh, these sums have 0.46 states per eV and atom at the Fermi level.", "The resistivity times λ is 8.65 × 10⁻¹⁶ Ω m² along a, 30.5 along c and 87.9 along b, with a harmonic mean of 18.8.", "The remaining notes are on the crystal's structure and ground state.", "Another structure of this formula, one built by analogy with a form of Y₂Co₃Ge₅, in space group C2/c, lies 7 meV per atom below the crystal."]}, "run_times": {"this_property": ["r²SCAN single point with band energies, 7 runs (20 atoms, 144 k-points): from 39 s (bands at 62 k-points) to 3.2 min (bands at 320 k-points) on 16 vCPUs (Intel Xeon), summing to 14 min.", "BoltzTraP2, band interpolation and Boltzmann transport, 4 runs (20 atoms, 11 bands): from 2 s (62 irreducible k-points) to 7 s (864 irreducible k-points) on 4 vCPUs (AMD EPYC), summing to 17 s.", "Together these used 3.6 vCPU-hours."]}}